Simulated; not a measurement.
{"formula": "Y2Te3", "space_group": "P-1", "property": "Bader charges", "method": {"name": "r²SCAN+rVV10, with Bader's analysis of the density", "program": "our DFT code", "known_error": "In our tests on over 100 crystals, our DFT code's and VASP's mean charges of an element differed by 0.01 e in the median, and by about 0.3 e at most, in perchlorates, where our DFT code's match a calculation with all the electrons."}, "notes": ["A Bader charge is not an oxidation state: in a salt it's usually smaller, and in an alloy it also counts how the atoms share the space.", "Our own script averages the atoms' charges, and gives any maximum of the density on a bond between two like atoms of a non-metal or metalloid to those atoms.", "The values leave out spin–orbit coupling.", "The remaining notes are on the crystal's structure and ground state.", "Without spin–orbit coupling, a narrow gap in r²SCAN+rVV10 of a compound of Sb, Te, Hg or Tl can be too wide as well as too narrow.", "With spin–orbit coupling a gap in r²SCAN+rVV10 is usually too narrow, so it needn't be nearer the real one than the gap without."], "caution": "The crystal's structure or ground state is in some doubt; see the notes after the results.", "structure": {"cell": {"a": 7.527, "b": 7.528, "c": 14.47, "alpha": 94.94, "beta": 94.99, "gamma": 120.01}, "sites": [["Y", "1a", 0, 0, 0], ["Y", "1h", 0.5, 0.5, 0.5], ["Y", "2i", 0.0817, 0.7481, 0.2449], ["Y", "2i", 0.1711, 0.8378, 0.5135], ["Y", "2i", 0.332, 0.6659, 0], ["Te", "2i", 0.0416, 0.3741, 0.126], ["Te", "2i", 0.1341, 0.1195, 0.3754], ["Te", "2i", 0.2027, 0.5269, 0.6246], ["Te", "2i", 0.2924, 0.2916, 0.8754], ["Te", "2i", 0.3757, 0.0421, 0.1245], ["Te", "2i", 0.4441, 0.7832, 0.3754]], "relaxed_in": "r²SCAN+rVV10", "starting_structure": "a guess, made by putting other elements into another crystal's structure, and relaxing or resizing it with learned potentials"}, "values": {"mean_charges_e": {"Y": 1.86, "Te": -1.24}, "mean_basin_volumes_Å3": {"Y": 16.3, "Te": 47.3}}, "ground_state": {"method": "r²SCAN+rVV10", "program": "our DFT code", "energy_above_hull_meV_per_atom": 11, "magnetic_order": "none"}, "notes_on_the_results": {"notes": ["The remaining notes are on the crystal's structure and ground state.", "The crystal lies 11 meV per atom above another structure of this formula, one from the Materials Project in space group Fddd.", "The ground state's band edges weren't searched for again with spin–orbit coupling, so its gap with that may be too wide."]}, "run_times": {"this_property": ["Our DFT code, r²SCAN+rVV10 single point with Bader charges (20 atoms, 75 k-points): 27 s on 16 vCPUs (AMD EPYC)."]}}